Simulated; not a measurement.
{"film": "amorphous In–Ga–Zn oxide (In:Ga:Zn = 3:1:1)", "defect": "an oxygen vacancy", "method": "Plane-wave PAW DFT in VASP 6.6.1, with the potentials In_d, Ga_d_GW, Zn, O and H, at 450 eV, in a periodic amorphous cell of about 72 metal atoms, made self-consistent at the one k-point (¼, ¼, ¼). Each run begins with a rough one in PBEsol, which in a charged cell gives a BRMIX warning, as it starts from neutral atoms. Every run is a single point at a structure that r²SCAN relaxed in our DFT code, in a cell that a learned potential had quenched. A defect's structure is a minimum from a search about one site. It needn't be the lowest there, nor its charge the stable one. The cell has one defect for about 100 O, and a uniform background cancels any charge. Its O are matched to the perfect film's by the least movement, which also names any vacant site, and a distance from the defect is from the nearest of that site and its H. The O K edge is the absorption of X-rays by one O's 1s electron, in the dipole approximation, as the mean of three polarisations. The cell is made self-consistent, without spin, with a whole 1s electron or half of one taken from that O and from the cell, in the meta-GGA r²SCAN or LAK. With that density held, the empty levels are found at four special k-points. A line's energy is its level, plus the cost in total energy of the whole hole in the same functional, plus one constant for each method, which puts crystalline ZnO's highest peak at 537.6 eV, the median of seven published spectra, which span 1.1 eV. Lines are Gaussians, 1 eV wide at half height, and there are no vibrations or excitations of a second electron. Everything is for 528 to 548 eV. The edge is where the cross-section first reaches 0.25 Mb, the mean energy is weighted by it, and a peak is a maximum that stands out by 3% of the highest. An initial-state shift is the depth of r²SCAN's 1s level with no hole, less the mean in the perfect cell. For that, the levels of the half of the atoms that lie furthest from the defect are aligned with the perfect cell's. The O is the hydroxyl's, or at a vacancy the one within 4 Å whose level the vacancy changes most, up or down. It's compared with the O at the same site of the perfect film. A film's spectrum would be the mean over all its O. The initial-state shifts aren't corrected for the charged defect's periodic images or background. In, Ga and Zn count as bonded to O within 2.65, 2.35 and 2.5 Å, and to H within 2.45, 2.2 and 2.25, and H to O within 1.3.", "film's_making": "The film is modelled by 8 cubic, periodic and stoichiometric cells of 168 atoms, with no surface and no hydrogen of their own. A learned potential cooled each from a melt, at 10 K/ps from 1,900 to 700 K, at no pressure. r²SCAN relaxed the cells to zero pressure, though a cube keeps a shear stress of about 1 GPa, and aged them: it put a vacancy (neutral, and +2) or a proton at each O, or a hydride beside each metal atom, relaxed, undid that and relaxed again, and kept any form that was over 0.04 eV lower with no O–O or metal–metal bond. A wider search can still find lower ones. A sputtered or ALD film isn't made so, and its structure may differ.", "known_errors": "At three sites in r²SCAN with a whole hole, a 3×3×3 mesh in place of the four k-points changed the cross-section by 1% on average, and moved the edge and peaks by at most 0.1 eV, though a faint peak can come or go. No larger cell was tried, and no second code has repeated a spectrum.", "lab_check": "Six measured peaks of crystalline β-Ga₂O₃, In₂O₃ and Mg(OH)₂ were compared with our nearest ones. On the scale that we had fixed beforehand, from the highest peaks of ZnO and MgO, r²SCAN's with a whole hole were 1.0 eV off on average, or 30% of the peaks' spacing, which misses our bar of 15%. That matched different peaks of MgO, so after seeing the spectra we set the scale here on ZnO alone. On it the miss is 0.5 eV (15%) with a whole hole in either functional, which is no fresh test. Half a hole does as well on the oxides, but gives no separate first peak in the hydroxide. The heights weren't checked, and we found no measured spectrum of a film like these or of a defect.", "series": "O K edges: oxygen vacancies in amorphous In–Ga–Zn oxide (In:Ga:Zn = 3:1:1)", "cell": {"name": "cell 6, site 71", "atoms_with_no_defect": "In42 Ga14 Zn14 O98", "side_Å": 13.04, "film's_density_g/cm³": 6.27}, "charge": "+2", "metals_about_the_vacant_site_in_the_perfect_film": "In2GaZn", "atoms_within_4_Å_of_the_defect_or_described_below,_by_their_numbers_in_this_cell,_xyz_in_Å": "the vacant site: 0.00 0.00 0.00; O 140: 0.66 0.77 1.39; Zn 63: 0.61 -1.88 -1.11; O 72: -1.03 -0.32 -2.22; In 27: -1.49 -1.15 1.65; O 120: -0.94 -2.40 0.04; In 0: 2.11 1.72 0.33; O 112: -2.83 -0.01 0.42; Ga 42: -2.50 0.29 -1.36; O 94: 1.73 -0.59 -2.21; O 110: 0.93 2.50 -1.25; In 21: 0.49 1.08 -2.86; O 139: 0.39 -2.03 2.35; Zn 69: -0.63 1.79 2.52; In 23: 1.85 -0.50 2.61; O 100: -2.14 2.11 -1.69; O 133: -1.39 0.23 3.20; O 144: 1.91 -3.07 -0.10; O 146: 3.39 -0.52 1.24; In 24: -1.05 3.54 -0.61; O 74: -1.52 3.12 1.43", "O": "atom 72", "is": "the most changed O within 4 Å", "neighbours_(and_how_many_O_each_metal_has)": "Ga at 1.81 Å (4 O), Zn at 1.99 Å (4 O), In at 2.17 Å (5 O)", "from_the_defect_Å": 2.47, "in_the_perfect_film": "Ga at 1.83 Å (4 O), Zn at 1.93 Å (4 O), In at 2.16 Å (5 O)", "moved_from_there_Å": 0.56, "initial-state_shift_in_r²SCAN_eV": 0.26, "of_which_the_change_from_the_perfect_film_eV": 0.43, "absorption_in_the_perfect_film": {"cross-section_in_Mb_at_every_0.5_eV_from_528_eV": {"r²SCAN, whole hole": "0.00 0.00 0.00 0.00 0.01 0.03 0.08 0.17 0.29 0.43 0.60 0.78 0.91 0.92 0.84 0.71 0.60 0.60 0.70 0.80 0.91 0.92 0.77 0.60 0.50 0.49 0.51 0.50 0.48 0.44 0.40 0.38 0.36 0.37 0.39 0.38 0.36 0.33 0.33 0.37 0.42", "r²SCAN, half a hole": "0.00 0.00 0.00 0.00 0.02 0.06 0.12 0.22 0.33 0.44 0.56 0.69 0.82 0.93 0.94 0.82 0.71 0.68 0.72 0.85 1.05 1.17 0.98 0.75 0.66 0.64 0.64 0.66 0.60 0.51 0.48 0.46 0.46 0.47 0.47 0.45 0.41 0.39 0.40 0.45 0.48", "LAK, whole hole": "0.00 0.00 0.00 0.00 0.01 0.03 0.09 0.19 0.30 0.43 0.58 0.77 0.89 0.90 0.81 0.69 0.57 0.59 0.69 0.79 0.88 0.84 0.69 0.56 0.49 0.48 0.50 0.48 0.46 0.42 0.39 0.37 0.35 0.36 0.37 0.37 0.35 0.33 0.33 0.37 0.42"}, "peaks_in_eV_(and_Mb)": {"r²SCAN, whole hole": "534.3 (0.93), 538.3 (0.94)", "r²SCAN, half a hole": "534.8 (0.96), 538.4 (1.17)", "LAK, whole hole": "534.3 (0.91), 538.1 (0.89)"}, "edge_eV": {"r²SCAN, whole hole": 531.85, "r²SCAN, half a hole": 531.65, "LAK, whole hole": 531.77}, "mean_energy_eV": {"r²SCAN, whole hole": 538.72, "r²SCAN, half a hole": 538.98, "LAK, whole hole": 538.7}}, "absorption_with_the_defect": {"cross-section_in_Mb_at_every_0.5_eV_from_528_eV": {"r²SCAN, whole hole": "0.00 0.00 0.00 0.00 0.00 0.02 0.06 0.16 0.39 0.73 0.93 0.94 0.85 0.74 0.66 0.64 0.63 0.65 0.69 0.66 0.65 0.79 0.83 0.72 0.62 0.54 0.46 0.41 0.40 0.42 0.43 0.41 0.36 0.35 0.37 0.37 0.40 0.41 0.40 0.37 0.37", "r²SCAN, half a hole": "0.00 0.00 0.00 0.00 0.01 0.04 0.10 0.20 0.36 0.55 0.75 0.97 1.08 0.95 0.77 0.71 0.71 0.75 0.72 0.65 0.75 0.99 1.02 0.91 0.82 0.70 0.59 0.54 0.53 0.53 0.51 0.45 0.42 0.42 0.40 0.43 0.48 0.50 0.47 0.44 0.43", "LAK, whole hole": "0.00 0.00 0.00 0.00 0.00 0.02 0.08 0.20 0.46 0.77 0.92 0.89 0.79 0.70 0.63 0.60 0.60 0.63 0.68 0.64 0.64 0.76 0.78 0.67 0.59 0.51 0.44 0.40 0.39 0.39 0.40 0.39 0.36 0.35 0.36 0.36 0.40 0.42 0.40 0.37 0.37"}, "peaks_in_eV_(and_Mb)": {"r²SCAN, whole hole": "533.2 (0.95), 537.0 (0.69), 538.8 (0.84), 546.4 (0.41)", "r²SCAN, half a hole": "534.0 (1.08), 536.6 (0.76), 538.8 (1.04), 546.4 (0.50)", "LAK, whole hole": "533.1 (0.92), 537.0 (0.68), 538.8 (0.80), 546.4 (0.42)"}, "edge_eV": {"r²SCAN, whole hole": 531.73, "r²SCAN, half a hole": 531.67, "LAK, whole hole": 531.62}, "mean_energy_eV": {"r²SCAN, whole hole": 538.62, "r²SCAN, half a hole": 538.87, "LAK, whole hole": 538.58}}, "change_from_the_perfect_film_eV": {"edge": {"r²SCAN, whole hole": -0.12, "r²SCAN, half a hole": 0.02, "LAK, whole hole": -0.15}, "mean energy": {"r²SCAN, whole hole": -0.1, "r²SCAN, half a hole": -0.11, "LAK, whole hole": -0.12}}, "run_times": ["r²SCAN ground state, with core levels and field gradients, in VASP, 2 runs (167 to 168 atoms): 640 to 889 s each on 16 vCPUs (AMD EPYC, Intel Xeon).", "r²SCAN single point with a core hole, and its absorption at that density, in VASP, 2 runs (167 to 168 atoms): 2,768 to 2,862 s each on 16 vCPUs (AMD EPYC).", "r²SCAN single point with half a core hole, and its absorption at that density, in VASP, 2 runs (167 to 168 atoms): 1,929 to 2,696 s each on 16 vCPUs (AMD EPYC).", "LAK single point with a core hole, and its absorption at that density, in VASP, 2 runs (167 to 168 atoms): 2,423 to 3,601 s each on 16 vCPUs (AMD EPYC, Intel Xeon).", "LAK ground state, with core levels and field gradients, in VASP, 2 runs (167 to 168 atoms): 1,070 to 1,160 s each on 16 vCPUs (AMD EPYC)."]}